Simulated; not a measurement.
{"formula": "WO3", "space_group": "P6/mmm", "property": "point defect", "of": {"defect": "O vacancy", "site": ["O", "6l", 0.2142, 0.4284, 0]}, "method": {"name": "r²SCAN supercell at one k-point, searched from several starting structures in PBEsol, corrected for its size, and set against HSE06's band edges", "program": "VASP 6.6.1, with our DFT code for the band edges and the permittivity, and pydefect 0.10.1 for the correction", "known_error": "Seven anion vacancies' levels were 0.6 eV from measured ones on average; formation energies were 0.5 eV off for Schottky and Frenkel pairs, nearly all in halides, and a like calculation of neutral oxygen vacancies was 0.8 eV off."}, "notes": ["The band edges are HSE06's, by our DFT code, 1.7 eV apart. Aligned by the mean electrostatic potential, HSE06's valence-band top lies 0.69 eV below r²SCAN's, and its conduction-band bottom 0.20 eV above r²SCAN's, whose gap is 0.83 eV with the supercell's settings. These values leave out spin–orbit coupling, which narrows the ground state's gap by 0.07 eV. Unless it is said below, a deep level stays put while those edges move, so its depth changes by that edge's shift."], "caution": "Some of these results are doubtful; see the notes after them.", "structure": {"cell": {"a": 7.381, "c": 3.797}, "sites": [["W", "3f", 0.5, 0, 0], ["O", "3g", 0.5, 0, 0.5], ["O", "6l", 0.2142, 0.4284, 0]], "relaxed_in": "r²SCAN", "starting_structure": "a calculated one from the Materials Project"}, "values": {"stable_charges": null, "transition_levels": null, "formation_energy_with_fermi_level_at_valence_band_top_eV": null, "formation_energy_with_fermi_level_in_mid_gap_eV": null}, "ground_state": {"method": "r²SCAN", "program": "our DFT code", "energy_above_hull_meV_per_atom": 48, "magnetic_order": "none"}, "notes_on_the_results": {"notes": ["By its imaginary polar vibration the perfect crystal would distort at 0 K, and these numbers are for the undistorted form.", "Charges from +2 to 0 were calculated, in a supercell of 72 atoms whose images lie 10.6 Å apart. There, at one mean-value k-point, away from Γ, VASP relaxed six defect structures with PBEsol, and then, with r²SCAN, the best at each charge that the defect held. A relaxation stops, often at its first step in the second functional, once it is predicted to gain under 4 meV more in the first or 8 meV in the second, and that gain is counted. One that runs out of steps may have up to 50 meV left. The size correction (after Kumagai and Oba) uses a static permittivity taken as over 200. In our DFT code's perturbation theory with r²SCAN a polar vibration is imaginary, at 313i cm⁻¹, so the crystal has no static permittivity of its own, and that vibration is taken as real and very soft. Of two sites it is on the one that is lowest at a charge of +2, by 0.24 eV in PBEsol. Its other charges were started only there, and on another site its levels may differ.", "In our DFT code's perturbation theory with r²SCAN a polar vibration at Γ is imaginary, at 313i cm⁻¹, so the crystal would distort, unless zero-point motion or heat holds it. The numbers below are for its undistorted form, and may include some of that distortion's gain. Any correction for the cell's size uses a stand-in for its permittivity. So they are printed only as calculated, and, whatever is said below, none counts as a value.", "The defect's levels aren't settled, since the perfect crystal itself gains by the distortion that the defect sets off.", "What follows is what came out all the same, and none of it is settled. Started from the distortion around one of the defect's states, the perfect supercell falls by 1.74 eV in PBEsol, and each state's energy may hold a gain of that kind. As the Fermi level rises through the gap, the defect's charge goes from +2 to +1, then 0. (+2/+1) is shallow: no deeper state of its electron was found, and a hydrogen-like model with a calculated band mass of 0.29 free-electron masses binds it by under 0.01 eV. (+1/0) is shallow: no deeper state of its electron was found, and a hydrogen-like model with a calculated band mass of 0.29 free-electron masses binds it by under 0.01 eV.", "At a charge of +2, its 2 nearest W (at first 1.90 Å away) move about 0.35 Å outwards.", "Formation energy, not settled: −2.75 eV with the Fermi level in mid-gap (−4.48 eV at the valence-band top and −1.03 eV at the conduction-band bottom), with a chemical potential, counted from the element at 0 K, of −0.08 eV for O, in equilibrium with solid W₂₅O₇₃ from the Materials Project. By these energies the crystal can't form from O₂ at 1000 K and 1 bar (−1.10 eV for O), so the growth that needs the least of that gas is taken, whether or not it is the best. Where the energy is below zero, the defect would form until it had moved the Fermi level.", "No run was made at a negative charge, since the search stops where PBEsol shows no level of the defect's own for more electrons, so such a state isn't ruled out.", "The remaining notes are on the crystal's structure and ground state.", "The crystal lies 48 meV per atom above another structure of this formula, a measured one (COD 2106293) in space group P-1.", "At its size, the gap in r²SCAN is typically 20 to 40% too narrow, by our tests, and can be under half the real one."]}, "run_times": {"this_property": ["Our DFT code, r²SCAN single point (12 atoms, 54 k-points): 5 s on 4 vCPUs (AMD EPYC).", "Our DFT code, HSE06 single point with band energies (12 atoms, 112 k-points, bands at 1 k-point): 28 s on 16 vCPUs (AMD EPYC).", "Our DFT code, r²SCAN single point with band energies (12 atoms, 128 k-points, bands at 4 k-points): 6 s on 4 vCPUs (AMD EPYC).", "Our DFT code, r²SCAN DFPT Γ-point phonons, permittivity and Born charges with their ground state (12 atoms, 112 k-points, 396-point k-mesh for the density and further k-points of its own for the field's response): 42 s on 16 vCPUs (AMD EPYC).", "pydefect, finite-size charge corrections, 7 runs: 2 to 3 s each on 4 vCPUs, summing to 16 s.", "Its runs, timed or not, include those on the perfect crystal, and any on an element, but not those behind its hull of competing phases."]}}